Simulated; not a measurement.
{"formula": "(BBrCl2)(BBr3)", "space_group": "Pm", "property": "spin–orbit splittings at the band edges", "method": {"name": "r²SCAN with spin–orbit coupling", "program": "dft", "known_error": "In our tests on 11 semiconductors with no atom heavier than tellurium, r²SCAN's split-off energies were typically 5% under the measured ones (in Carrier and Wei, arXiv:cond-mat/0403409), while its gaps are usually too narrow, and its spin splittings have had only one test against measurement (Sakano et al., arXiv:1205.3005)."}, "notes": ["The bands, and so the gap, were made self-consistent with spin–orbit coupling, with no atom moved.", "Coordinates of k are in the reciprocal axes of the conventional cell.", "The remaining notes are on the crystal's structure and ground state.", "In a crystal of molecules, the gap in r²SCAN+rVV10 was typically 35 to 45% narrower than by G₀W₀ in our tests."], "structure": {"cell": {"a": 6.291, "b": 6.605, "c": 6.312, "beta": 119.88}, "sites": [["B", "1a", 0, 0, 0], ["B", "1b", 0.3343, 0.5, 0.6717], ["Br", "1a", -0.015, 0, 0.6922], ["Br", "1a", 0.3087, 0, 0.2922], ["Br", "1a", 0.7057, 0, 0.0147], ["Br", "1b", 0.0219, 0.5, 0.3816], ["Cl", "1b", 0.3516, 0.5, 0.9556], ["Cl", "1b", 0.5998, 0.5, 0.651]], "relaxed_in": "r²SCAN+rVV10", "starting_structure": "a calculated one from the Open Quantum Materials Database"}, "values": {"r²SCAN_gap_without_the_coupling_eV": 4.06, "r²SCAN_gap_with_the_coupling_eV": 4.03, "valence_top_at": "near k = (0.33, 0.04, 0.33)", "conduction_bottom_at": "near k = (0, 0.17, 0)", "valence_spin_splitting_meV": 2, "conduction_spin_splitting_meV": 5}, "ground_state": {"method": "r²SCAN+rVV10", "program": "dft", "energy_above_hull_meV_per_atom": 3, "magnetic_order": "none"}, "notes_on_the_results": {"notes": ["Without the coupling, neither edge is a threefold level that lies clear of the other bands, so no split-off energy is given.", "Spins at the valence edge: the band's two branches lie 1.5 meV apart. The edge is a valley away from the k-points at which time reversal makes them meet, so it has no linear coefficient. Of such points the band comes nearest to the edge at the zone-boundary point k = (0.5, 0, −0.5), 83 meV lower, near which its branches part by 2αk, with α of 0.06 eV Å roughly along [1 0 −1] and next to nothing across it.", "Spins at the conduction edge: the band's two branches lie 5.2 meV apart. The edge lies 0.159 Å⁻¹ from Γ, where time reversal makes them meet, and 12 meV lower than the band there. That is more than the splitting, so the edge has been moved by something else, and no linear coefficient describes it."]}, "run_times": {"this_property": ["r²SCAN single point, 2 runs (8 atoms): 13 s (48 k-points) and 21 s (180 k-points) on 4 vCPUs (Intel Xeon).", "r²SCAN single point with band energies, 3 runs (8 atoms, 48 k-points): from 18 s (bands at 25 k-points) to 38 s (bands at 112 k-points) on 4 vCPUs (Intel Xeon), summing to 79 s.", "r²SCAN+SOC single point with band energies (8 atoms, 48 k-points, with a search for the band edges over many further k-points): 29 s on 16 vCPUs (Intel Xeon).", "Together these used 15 vCPU-minutes."]}}